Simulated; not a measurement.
{"formula": "C4H12CuN2O4", "space_group": "P2_1/c", "property": "Bader charges", "method": {"name": "r²SCAN+rVV10, with Bader's analysis of the density", "program": "our DFT code", "known_error": "In our tests on over 100 crystals, our DFT code's and VASP's mean charges of an element differed by 0.01 e in the median, and by about 0.3 e at most, in perchlorates, where our DFT code's match a calculation with all the electrons."}, "notes": ["Sites are numbered by element in the order of the structure's list, and are given only where an element's atoms differ by 0.05 e or more.", "A Bader charge is not an oxidation state: in a salt it's usually smaller, and in an alloy it also counts how the atoms share the space.", "Our own script averages the atoms' charges, and gives any maximum of the density on a bond between two like atoms of a non-metal or metalloid to those atoms.", "The remaining notes are on the crystal's structure and ground state.", "r²SCAN binds monovalent Cu in oxides too weakly against divalent Cu and the metal, by about 0.1 eV for each Cu atom in our test against measurement. So it makes Cu₂O unstable against CuO and Cu, though the real one is stable.", "Without a U, the gap in r²SCAN+rVV10 of a compound with moments on an open d shell can be several times too narrow.", "r²SCAN+rVV10 can choose the wrong magnetic order, or give one to a crystal that really has none."], "caution": "The crystal's structure or ground state is in some doubt; see the notes after the results.", "structure": {"cell": {"a": 5.342, "b": 10.172, "c": 7.052, "beta": 105.26}, "sites": [["N", "4e", 0.1027, 0.0137, 0.7536], ["H", "4e", 0.0093, 0.088, 0.6644], ["H", "4e", 0.0695, 0.5724, 0.1763], ["H", "4e", 0.298, 0.0324, 0.7861], ["H", "4e", 0.2901, 0.2426, 0.3718], ["H", "4e", 0.4323, 0.1711, 0.1987], ["H", "4e", 0.4989, 0.6049, 0.0612], ["Cu", "2a", 0, 0, 0], ["C", "4e", 0.3014, 0.7148, 0.5847], ["C", "4e", 0.466, 0.1958, 0.3542], ["O", "4e", 0.082, 0.7392, 1.0044], ["O", "4e", 0.3392, 0.5919, 0.6199]], "relaxed_in": "r²SCAN+rVV10", "starting_structure": "a measured one from the Crystallography Open Database"}, "values": {"mean_charges_e": {"N": -1.2, "H": 0.25, "Cu": 1.13, "C": 0.81, "O": -1.26}, "charges_of_unlike_sites_e": {"H1": 0.46, "H2": 0.44, "H3": 0.46, "H4": 0.08, "H5": 0.05, "H6": 0.03, "C1": 1.68, "C2": -0.06, "O1": -1.28, "O2": -1.23}, "mean_basin_volumes_Å3": {"N": 14.8, "H": 4.4, "Cu": 11.4, "C": 7.4, "O": 15.3}}, "ground_state": {"method": "r²SCAN+rVV10", "program": "our DFT code", "energy_above_hull_meV_per_atom": 79, "magnetic_order": "ferromagnetic", "kind_of_order_is_decided_in_this_method": false}, "notes_on_the_results": {"notes": ["The remaining notes are on the crystal's structure and ground state.", "Its volume ends 8% smaller and its cell's c ends 6% shorter than in the measured structure from which it began. The calculation leaves out thermal and zero-point expansion.", "The magnetic order is undecided, since the lowest states are too close to rank with confidence.", "The gap depends on the order: in r²SCAN+rVV10 and on the same k-points, another state, with opposed spins and no net moment, has a gap that is 0.16 eV wider."]}, "run_times": {"this_property": ["Our DFT code, r²SCAN+rVV10 single point with Bader charges (46 atoms, 120 k-points, spin-polarised): 52 s on 16 vCPUs (AMD EPYC)."]}}